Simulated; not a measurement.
{"formula": "PuNi4Cd", "space_group": "F-43m", "property": "Bader charges", "method": {"name": "r²SCAN, with Bader's analysis of the density", "program": "our DFT code", "known_error": "In our tests on over 100 crystals, our DFT code's and VASP's mean charges of an element differed by 0.01 e in the median, and by about 0.3 e at most, in perchlorates, where our DFT code's match a calculation with all the electrons."}, "notes": ["A Bader charge is not an oxidation state: in a salt it's usually smaller, and in an alloy it also counts how the atoms share the space.", "Our own script averages the atoms' charges, and gives any maximum of the density on a bond between two like atoms of a non-metal or metalloid to those atoms.", "Electrons between the atoms, as in an electride, count as an atom's unless the density has a maximum there.", "The values leave out spin–orbit coupling.", "The remaining notes are on the crystal's structure and ground state.", "A partly filled 5f shell has several states in r²SCAN, and a calculation can end in one that is up to 0.1 eV per atom above the lowest, with another gap and another ranking of the magnetic orders. In our tests, r²SCAN's volumes for metals with moments on plutonium ran from 6% too small to 10% too large.", "The ground state's moments on plutonium are the spins alone, without the orbital moments that spin–orbit coupling brings. The real moments on plutonium, and their order, may be quite different, and in many such metals they vanish.", "DFT can miss strong correlation in the 5f bands of plutonium, so the real states at the Fermi level may be quite different.", "r²SCAN can give a metal moments that are too large, or that the real one lacks, and can choose the wrong order."], "caution": "The crystal's structure or ground state is in some doubt; see the notes after the results.", "structure": {"cell": {"a": 7}, "sites": [["Pu", "4a", 0, 0, 0], ["Ni", "16e", 0.6236, 0.6236, 0.6236], ["Cd", "4c", 0.25, 0.25, 0.25]], "relaxed_in": "r²SCAN", "starting_structure": "a calculated one from the Open Quantum Materials Database"}, "values": {"mean_charges_e": {"Pu": 1.26, "Ni": -0.35, "Cd": 0.13}, "mean_basin_volumes_Å3": {"Pu": 18.2, "Ni": 12.8, "Cd": 16.3}}, "ground_state": {"method": "r²SCAN", "program": "our DFT code", "energy_above_hull_meV_per_atom": null, "magnetic_order": "ferrimagnetic"}, "notes_on_the_results": {"notes": ["The remaining notes are on the crystal's structure and ground state.", "Relaxing the crystal in its magnetic order failed or led to another order, so its structure is not its own minimum."]}, "run_times": {"this_property": ["Our DFT code, r²SCAN single point with Bader charges (12 atoms, 500 k-points, spin-polarised): 9.4 min on 16 vCPUs (Intel Xeon)."]}}